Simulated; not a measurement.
{"formula": "CdO", "space_group": "Fm-3m", "property": "the optical frequencies, with the atoms that move in each", "method": {"name": "lattice dynamics at Γ, starting from the crystal as relaxed in r²SCAN+D3", "program": "our DFT code", "run_in": "r²SCAN+D3", "as_run": ["Our DFT code calculated the vibrations at Γ by perturbation theory in r²SCAN+D3, for the relaxed crystal."], "in_general": "The harmonic frequencies at the zone centre of the primitive cell are calculated in the ground state's own method and magnetic order, for a metal or an insulator. They leave out the longitudinal shift, anharmonicity and the rest of the zone, so they can't show that a crystal is stable. Against 15 or more crystals' measurements, r²SCAN's and HSE06's highest frequency was typically 2 or 3% off, more if soft. Our DFT code gives the force constants, or VASP the forces on displaced atoms, from which our own scripts take them. The scripts impose the crystal's symmetry and the acoustic sum rule, and find the modes."}, "notes": ["Our DFT code calculated the vibrations at Γ by perturbation theory in r²SCAN+D3, for the relaxed crystal."], "structure": {"cell": {"a": 4.687}, "sites": [["Cd", "4a", 0, 0, 0], ["O", "4b", 0.5, 0.5, 0.5]], "relaxed_in": "r²SCAN+D3", "starting_structure": "a measured one from the Crystallography Open Database"}, "values": {"lowest_optical_vibration_at_Γ_in_cm⁻¹": 274, "highest_vibration_at_Γ_without_the_longitudinal_shift_in_cm⁻¹": 274}, "notes_on_the_results": {"notes": ["Optical vibrations at Γ in cm⁻¹: 274 (×3). Its kinetic energy is 88% O and 12% Cd. In a polar crystal these are the transverse frequencies.", "Each element's frequency in cm⁻¹, if one of its atoms moved in every primitive cell, all in step, with the other atoms held, as a root mean square over sites and directions: Cd 97 and O 256. That leaves out the forces between an atom and its own copies, the nearest 3.3 Å away, so an atom that moved alone could be far faster. The root mean square of all the frequencies at Γ, with the three acoustic ones as zero, is 193 cm⁻¹."]}, "run_times": {"this_calculation": ["Our DFT code, r²SCAN+D3 DFPT Γ-point phonons with their ground state (2 atoms, 8×8×8 k-mesh): 11 s on 4 vCPUs (Intel Xeon)."]}}